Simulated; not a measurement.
{"step": "Ir(C2H4)2(Cp)* → Ir(C2H4)2* + (Cp)*", "abbreviations": {"Cp": "cyclopentadienyl, C5H5"}, "face": "IrAl(110)", "about": "Part of a network of reactions for the thermal atomic layer deposition of IrAl on itself. The slab was cut from the crystal at rev-vdW-DF2's lattice (a = 3.006 Å), and is 6.5 Å thick, with its lowest 50% of atoms held and Al and Ir outermost. In rev-vdW-DF2 it had the lowest surface energy, by only 1 to 3%, of 8 endings of 5 low-index faces that aren't polar, each in its smallest cell, at chemical potentials midway between those of the film's equilibria with its two neighbouring solids. In rev-vdW-DF2's tests of this slab with Cl, CO and an adatom, a finer k-mesh than the energies' moved an energy of adsorption by up to 0.04 eV (2.2%), a wider cell (where the site was the same) by 0.02 eV (1.0%), and more held layers by 0.08 eV (4.1%), where the percentages are of those energies' mean size.", "method": "Plane-wave PAW DFT in our DFT code. rev-vdW-DF2 made the structures and vibrations, from starts that learned potentials proposed, and r²SCAN+rVV10, optB88-vdW and RPBE are single points on those structures. optB88-vdW is close kin to rev-vdW-DF2, so their agreement shows little, and RPBE has no dispersion, so it binds large fragments too weakly. A star marks what is adsorbed. Each fragment is alone in its cell on a clean face, where a film that grows is crowded and rough. Energies are electronic, with no zero-point energy unless they say so. The slab is Al56Ir56, with its lowest 56 atoms held, in a cell of 1.79 nm² by 27.5 Å, with a dipole correction. Its k-mesh is 2×2 shifted for structures and 2×2 shifted for energies, which are extrapolated from a Gaussian smearing of 0.2 eV. Each energy had a search for lower electronic states. rev-vdW-DF2's also tested for a magnet, and the other methods have spin only where it found one. Wavenumbers are with the slab held still, so by the reduced mass the stretch of a bond to one of its atoms is too low, by up to about half where that atom is much the lighter. Reactants and products are each at their lowest found, and apart, from runs that aren't among those timed here. For a metal complex that any cycle doses, a whole silane, H2, O2, O3 and N2O, that is only among the forms in which it lands from the gas. Free molecules and solids were relaxed in rev-vdW-DF2 too, in cells and meshes of their own, and each method has one cutoff for them and the slab. Atoms count as bonded within 1.22 times the sum of their covalent radii plus 0.1 Å, and hollows of different stacking aren't told apart.", "search": "The learned potential PET-MAD began 64 scans, and refined the lowest, which it also tried at 24 other places. Another learned potential climbed from 32 copies of the lowest tops. DFT tried 2 of the lowest paths, and a lower one may exist. Moves between sites and conformers are taken to be faster than the step. One calculator jumped between all these structures, which is the likely cause of any warning on its trajectory's energy.", "known_errors": ["Against 15 barriers of small molecules on Ru, Rh, Ir and NiAl, derived from measurements (three are those of functionals that match molecular beams, one of them RPBE), the mean absolute error was 0.41 eV (46% of the mean size) in rev-vdW-DF2, 0.50 (55%) in r²SCAN+rVV10, 0.35 (39%) in optB88-vdW and 0.16 (18%) in RPBE. On average rev-vdW-DF2 put the 7 from the gas 0.56 eV (77%) too low, the 5 splittings on the surface 0.29 eV (31%) too low and the 3 recombinations 0.28 eV (22%) too high. In rev-vdW-DF2, 29 differences between them of over 0.2 eV (0.87 on average) were 58% off, and 86% had the right sign. So rev-vdW-DF2 missed our pass mark (0.2 eV and 25%, with differences under 50% off and 85% right in sign). RPBE met it. Trends between faces are barely tested. No measured case had a halogen, a precursor or a large ligand, or was on Mo or a silicide.", "In all 26 whole reactions that were checked against tabulated enthalpies (of metal halides, carbonyls and RuO₄), all four methods put the way from the gaseous precursor to the film too far uphill, by a mean 1.6 to 1.9 eV a molecule (47% to 57% of the mean size). Their spread doesn't show this error, and how it's shared among the steps is unknown.", "A random 162 steps were searched again on PET-MAD alone, about three times as hard and from another seed. In rev-vdW-DF2 its top was over 0.1 eV lower (about 14% of a typical barrier) in 24, and that much higher in 11. Only 10 of the lower ones were converged saddles that lead to the products, and those were at most 0.5 eV lower.", "As a test of the program alone, VASP made r²SCAN+rVV10 single points on the same structures for 1099 steps of smaller fragments without spin. Its barriers differed from our DFT code's by a mean 0.004 eV (0.6% of their mean size), and by at most 0.03."], "outcome": "On the lowest proposed path DFT couldn't converge this step's saddle, so the barrier is only an estimate, which may be too high or too low. The top is no stationary point: DFT relaxed it with its reacting coordinates held where PET-MAD's path was highest, and with springs on any other bond within the adsorbate that was about to part. Its distances from the slab were held too, as a first relaxation slid away from that point or was otherwise unsound. ", "reaction_energy_eV": {"rev-vdW-DF2": -1.97, "r²SCAN+rVV10": -2.16, "optB88-vdW": -1.89, "RPBE": -1.17, "range": "0.99 eV, 55% of their mean size (0.27 eV without RPBE)", "signs": "agree"}, "in_rev-vdW-DF2": {"apart": {"Ir(C2H4)2(Cp)*": "C to 1 Ir", "Ir(C2H4)2*": "Ir to 2 Al and 2 Ir", "(Cp)*": "C to 1 Ir (×3); C to 1 Al"}, "at_the_top": {"bonds_to_the_slab_Å": {"C18–Ir(s)": [2.2], "H19–Ir(s)": [1.69]}, "own_bonds_Å": {"Ir1–C2": 2.18, "Ir1–C5": 2.16, "C2–C5": 1.41, "Ir1–C8": 2.23, "Ir1–C11": 2.2, "C8–C11": 1.41, "Ir1–C14": 2.42, "Ir1–C16": 2.39, "C14–C16": 1.43, "Ir1–C18": 2.43, "C16–C18": 1.44, "C18–H19": 1.27, "Ir1–C20": 2.24, "C18–C20": 1.45, "Ir1–C22": 2.33, "C14–C22": 1.4, "C20–C22": 1.44}, "bader_charge_e": 0.11, "bader_charges_e": {"Ir1": 0.4, "C2": -0.1, "C5": -0.08, "C8": -0.1, "C11": -0.09, "C14": -0.04, "C16": -0.1, "C18": -0.15, "C20": -0.13, "C22": -0.07}, "work_function_eV": {"clean": 5.18, "with_it": 3.79}, "d_band_centre_of_the_bonded_atoms_when_clean_eV": -1.7, "largest_move_of_a_slab_atom_Å": 0.25}}, "notes": ["Ir(C2H4)2(Cp)* is taken as it lands from the gas, with no full bond from its Ir to the slab. A form with one may be much lower, and may be the one in which it lands on another face.", "Whatever has over nine atoms other than H is in a wider cell than the rest. Each energy is taken against its own cell's clean slab.", "In RPBE the reactant lies above the free molecule at this structure, so that method's rates here mean little."], "run_times": ["a search for a fragment's poses with the learned potential PET-MAD (135 atoms): 929 s on 16 vCPUs (AMD EPYC).", "a search for a step's saddles with the learned potential PET-MAD (135 atoms): 5,045 s on 16 vCPUs (AMD EPYC).", "rev-vdW-DF2 search for a saddle and its ends in our DFT code, with the learned potential PET-MAD choosing the steps, 2 runs (135 atoms): 2,302 to 10,870 s each on 16 vCPUs (AMD EPYC).", "rev-vdW-DF2 relaxation of a slab in our DFT code (112 atoms): 81 s on 16 vCPUs (AMD EPYC).", "rev-vdW-DF2 single point on a slab in our DFT code, with a search for lower electronic states, 3 runs (112 to 135 atoms): 55 to 534 s each on 16 vCPUs (AMD EPYC).", "r²SCAN+rVV10 single point on a slab in our DFT code, with a search for lower electronic states, 2 runs (112 to 135 atoms): 187 to 202 s each on 16 vCPUs (AMD EPYC).", "optB88-vdW single point on a slab in our DFT code, with a search for lower electronic states, 2 runs (112 to 135 atoms): 59 to 88 s each on 16 vCPUs (AMD EPYC).", "RPBE single point on a slab in our DFT code, with a search for lower electronic states, 2 runs (112 to 135 atoms): 48 to 141 s each on 16 vCPUs (AMD EPYC, Intel Xeon).", "searches for saddles and their ends with a learned potential, and not DFT (135 atoms): 15 s on one shared H100.", "rev-vdW-DF2 relaxation of a held top in our DFT code, with the learned potential PET-MAD choosing the steps (135 atoms): 285 s on 16 vCPUs (AMD EPYC).", "rev-vdW-DF2 force constants of an adsorbate by finite differences in our DFT code, 4 runs (135 atoms): 839 to 2,381 s each on 16 vCPUs (AMD EPYC, Intel Xeon)."]}